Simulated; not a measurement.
{"formula": "MoTeO6", "space_group": "R-3", "property": "point defect", "of": {"defect": "Sb on Te's site"}, "method": {"name": "HSE06 supercell at one k-point, with the atoms held where r²SCAN left them after a search in PBEsol, and corrected for its size", "program": "VASP 6.6.1, with our DFT code for the band gap and the permittivities, and pydefect 0.10.1 for the correction"}, "notes": ["Charges from +3 to −1 were calculated, in a supercell of 64 atoms whose images lie 10.1 Å apart. There, at one mean-value k-point, away from Γ, VASP relaxed 15 defect structures with PBEsol, and then, with r²SCAN, the best at each charge that the defect held. A relaxation stops, often at its first step in the second functional, once it is predicted to gain under 4 meV more in the first or 8 meV in the second, and that gain is counted. One that runs out of steps may have up to 50 meV left. The size correction (after Kumagai and Oba) uses a static permittivity of 50 to 61 by axis.", "VASP then ran HSE06 on four of the defect's structures and on the perfect cell, with the atoms held. Those are the states that were stable in r²SCAN or might become so, and the hybrid hasn't tested any other charge. The valence-band top is the perfect cell's highest level, moved by r²SCAN's step from its k-point to the true top, and the gap of 2.9 eV is HSE06's by our DFT code. These values leave out spin–orbit coupling, which hardly changes the ground state's gap.", "Only the nearest neighbours are listed, so longer bonds may be left out.", "In such a compound of Mo, HSE06's gap may be too wide as well as too narrow, and the levels' depths err with it.", "The remaining notes are on the crystal's structure and ground state.", "The gap in r²SCAN is typically 20 to 30% too narrow, by our tests."], "caution": "Some of these results are doubtful; see the notes after them.", "values": {"host_band_gap_eV": 2.87, "stable_charges": null, "transition_levels": [{"charges": "+2/-1", "above_valence_band_eV": null, "below_conduction_band_eV": null}]}, "structure": {"cell": {"a": 5.05, "c": 13.12}, "sites": [["Mo", "3a", 0, 0, 0], ["Te", "3b", 0, 0, 0.5], ["O", "18f", -0.0002, 0.3927, 0.2506]], "relaxed_in": "r²SCAN", "starting_structure": "a calculated one from the Alexandria database"}, "ground_state": {"method": "r²SCAN", "program": "our DFT code", "energy_above_hull_meV_per_atom": 56, "magnetic_order": "none"}, "notes_on_the_results": {"notes": ["The study in r²SCAN has these doubts. The closed shell at a charge of +1 came out unstable beside a stable open one, from whose structure it wasn't started. So a lower form or spin of it may have been missed, and its energy and levels aren't settled. The hybrid ran only on its structures, so a level beside a charge of +1 isn't settled here either.", "As the Fermi level rises through the gap, the defect's charge seems to go from +2 to −1. (+2/−1) isn't settled, and came out 0.97 eV above the valence-band top and 1.90 eV below the conduction-band bottom. It takes more than one electron at once (negative U), and there the charge +1 lies 0.50 eV higher and 0 lies 0.28 eV higher.", "Counting from the valence-band top, the study from r²SCAN's energies, in the same gap, has (+2/−1) at 0.91 eV. Not all of that study's levels are settled.", "At a charge of −1, it has 6 O at 1.96 Å, where Te had 6 O at 1.91 Å. At a charge of +2, with one unpaired electron and 92% of the atoms' spin on two O, it has 6 O at 1.86 to 2.11 Å, where Te had 6 O at 1.91 Å, and lies 0.4 Å off the site, and one O atom has moved 1.0 Å off its site, and two O have formed a bond of 1.39 Å.", "At a charge of +2, HSE06 leaves a force of 2.1 eV/Å, net of any in the perfect cell, on an atom, so that state might gain up to some tenths of an eV by relaxing."], "on_the_method": {"known_error": "Only two deep acceptors' levels were checked, which were 0.06 and 0.13 eV deeper than measured."}}, "run_times": {"this_property": ["Our DFT code, r²SCAN single point (8 atoms, 98 k-points): 6 s on 4 vCPUs (Intel Xeon).", "Our DFT code, HSE06 single point with band energies (8 atoms, 98 k-points, bands at 3 k-points): 28 s on 16 vCPUs (Intel Xeon).", "Our DFT code, r²SCAN single point with band energies (8 atoms, 6×6×6 k-mesh, bands at 4 k-points): 7 s on 4 vCPUs (Intel Xeon).", "Our DFT code, r²SCAN DFPT Γ-point phonons, permittivity and Born charges with their ground state (8 atoms, 162 k-points, further k-points of its own for the field's response): 69 s on 16 vCPUs (Intel Xeon).", "pydefect, finite-size charge corrections, 25 runs: 2 to 3 s each on 4 vCPUs, summing to 53 s.", "Its runs, timed or not, include those on the perfect crystal, and the semilocal search for the defect's structures."]}}